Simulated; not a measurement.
{"formula": "LaIrSiN", "space_group": "P4/nmm", "property": "surface energy and work function", "of": {"face": "(1 0 0)", "termination": "LaIrSiN, with LaIrSiN at 2.01 Å beneath it as cut"}, "method": {"name": "r²SCAN on a slab", "program": "dft", "known_error": "In our r²SCAN tests, work functions were 0.2 eV too low on average and up to 0.7 (37 faces of 16 crystals), and five elements' mean surface energies within 21% of measurement; compounds' are untested."}, "notes": ["The surface stress is rough: in our test on one face of a metal, it went from 0.8 to 1.9 N/m with the mesh and the thickness.", "The cut breaks 12.1 La–La (3.89 to 4.02 Å), 12.1 La–N (2.85 Å), 12.1 La–Si (3.22 Å), 6.1 Ir–Ir (2.84 Å), 6.1 Ir–Si (2.37 Å) and 6.1 La–Ir (3.43 Å) bonds per nm², for the two new faces together.", "The slab is bare and stoichiometric. A learned potential (PET-OMat) chose its cut and starting positions, from which r²SCAN relaxed it. A reconstruction may have been missed, and no other thickness was tried.", "The values leave out spin–orbit coupling."], "structure": {"origin_choice": 2, "cell": {"a": 4.019, "c": 8.21}, "sites": [["La", "2c", 0.25, 0.25, 0.3385], ["Ir", "2a", 0.75, 0.25, 0], ["Si", "2c", 0.25, 0.25, 0.8469], ["N", "2c", 0.25, 0.25, 0.634]], "relaxed_in": "r²SCAN", "starting_structure": "a calculated one from the Alexandria database", "slab": {"atoms": 24, "thickness_A": 12.1, "surface_cell": {"a": 4.02, "b": 8.21, "gamma": 90.0}}}, "values": {"surface_energy_J_per_m2": 1.77, "work_function_eV": 3.29, "tensile_surface_stress_averaged_over_directions_N_per_m": 0.5, "outer_atoms_move_out_from_slab_middle_A": {"La": -0.23, "Ir": -0.08, "Si": 0.12, "N": -0.43}}, "ground_state": {"method": "r²SCAN", "program": "dft", "energy_above_hull_meV_per_atom": 0, "magnetic_order": "none"}, "run_times": {"this_property": ["The learned potential PET-OMat, first guess at the structure, which DFT may not use (8 atoms): 11 s on 4 vCPUs (AMD EPYC).", "The learned potential PET-OMat, screening and relaxations of candidate slabs, 3 runs (at most 112 atoms): from 31 s (1 face) to 4.2 min (13 faces) on 16 vCPUs (AMD EPYC), summing to 5.7 min.", "r²SCAN relaxation in a fixed cell, 3 runs (cell with vacuum): from 42 s (16 atoms, 81 k-points, 6 steps) to 63 s (24 atoms, 36 k-points, 6 steps) on 16 vCPUs (Intel Xeon), summing to 2.7 min.", "r²SCAN single point, 3 runs (cell with vacuum): from 26 s (16 atoms, 196 k-points) to 43 s (24 atoms, 84 k-points) on 16 vCPUs (Intel Xeon), summing to 1.7 min.", "r²SCAN single point, 3 runs (8 atoms): from 37 s (1,568 k-points) to 84 s (1,512 k-points) on 4 vCPUs (Intel Xeon), summing to 3.0 min.", "Together these used 2.9 vCPU-hours.", "These runs were for 3 cuts of its faces together."]}}